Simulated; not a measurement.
{"formula": "RuSi0.109Ge0.891", "space_group": "P2_13", "property": "random alloy", "of": {"alloy": "RuSi1-xGex", "x": 0.891}, "method": {"name": "r²SCAN on a special quasirandom cell of 128 atoms, at 0 K and without the entropy of mixing; the gap is HSE06's without spin–orbit coupling, self-consistent on one k-point, plus what a dense mesh adds in the end members, and with degenerate band edges averaged", "program": "The DFT code, and icet 4.0 for the arrangement", "known_error": "In our tests on 13 compounds of Ru, Rh or Os without moments, to which it gave under 2.3 eV, HSE06's gap was always wider than the measured one, by 0.35 eV on average; in 15 alloys, mostly of tetrahedral semiconductors, its bowing was 0.2 eV off on average."}, "notes": ["A point with no name holds a band edge of an end member, and in the alloy may lie on a valley's slope.", "The formation energy is relative to hcp Ru, diamond Ge and diamond Si.", "Coordinates of k are in the reciprocal axes of the conventional cell."], "structure": {"cell": {"a": 4.838}, "sites": [["Ru", "4a", 0.1226, 0.1226, 0.1226], [{"Si": 0.109, "Ge": 0.891}, "4a", 0.4138, 0.4138, 0.4138]], "relaxed_in": "r²SCAN", "starting_structure": "one between the relaxed RuSi and RuGe, both begun in the structure of RuSi, which is a calculated one from the Materials Project"}, "values": {"band_gap_eV": 0.62, "band_gap_with_spin_orbit_eV": null, "gap_type": "indirect", "valence_top_at": "near k = (0.25, 0, 0)", "conduction_bottom_at": "near k = (0.35, 0, 0.09)", "least_direct_gap_eV": 0.74, "gaps_to_the_conduction_edge_at_other_points_eV": {"near k = (0.33, 0.1, 0)": 0.63, "near k = (0.3, 0.22, 0)": 0.63}, "bowing_at_this_x_eV": 0.15, "end_members_gaps_in_this_structure_eV": {"RuSi": 0.75, "RuGe": 0.62}, "mixing_energy_meV_per_atom": 4.4, "interaction_parameter_eV_per_shared_site": 0.09, "formation_energy_eV_per_atom": -0.303, "density_g_per_cm3": 9.9, "volume_Å3_per_atom": 14.16, "volume_above_vegards_law_percent": 0.0}, "ground_state": {"method": "r²SCAN", "program": "dft", "energy_above_hull_meV_per_atom": 11}, "notes_on_the_results": {"notes": ["The gap with spin–orbit coupling has no value, since an end member's gap in r²SCAN is too narrow for the coupling's change to be told. Taken as it stands, the coupling's change of −0.08 eV would give 0.54 eV.", "Among measured and predicted phases the hull is of Ru2Ge3 (Pbcn), Ru and RuSi (P2_13), and lies 7 meV per atom below the end members in this structure, from which the mixing energy is taken.", "The structure is the supercell's average, in RuSi's symmetry, and the atoms lie up to 0.08 Å from its sites. A learned potential took the relaxation's first steps, and DFT finished it."]}, "run_times": {"this_property": ["r²SCAN single point, 10 runs (8 atoms): from 2 s (108 k-points, light settings) to 13 s (432 k-points) on 4 vCPUs (AMD EPYC), summing to 69 s.", "r²SCAN relaxation, 2 runs (8 atoms, 250 k-points): 4 s (4 steps) and 15 s (5 steps) on 4 vCPUs (AMD EPYC).", "r²SCAN relaxation (128 atoms, 2×2×2 k-mesh, 4 steps): 3.3 min on 16 vCPUs (AMD EPYC).", "r²SCAN single point with band energies, 9 runs (8 atoms): from 4 s (250 k-points, bands at 42 k-points) to 16 s (250 k-points, bands at 71 k-points) on 4 vCPUs (AMD EPYC), summing to 75 s.", "r²SCAN single point with band energies (128 atoms, 1 k-point, bands at 33 k-points): 6.8 min on 16 vCPUs (AMD EPYC).", "The learned potential PET-MAD, first guess at the structure, which DFT may not use (8 atoms): 10 s on 4 vCPUs (AMD EPYC).", "The learned potential PET-MAD, relaxations of the shaken end members, with the choice of their supercell (128 atoms): 65 s on 4 vCPUs (AMD EPYC).", "HSE06 single point with band energies, 4 runs (8 atoms, bands at 4 k-points): from 19 s (16 k-points) to 47 s (128 k-points) on 16 vCPUs (AMD EPYC), summing to 1.9 min.", "icet and the learned potential PET-MAD, search for a special quasirandom structure, and its relaxation to start DFT from (128 atoms): 59 s on 4 vCPUs (AMD EPYC).", "r²SCAN+SOC single point with band energies, 2 runs (8 atoms, 16 k-points, bands at 4 k-points): 15 to 22 s each on 4 vCPUs (AMD EPYC).", "HSE06 single point with unfolded bands (128 atoms, 1 k-point, bands at 4 k-points): 95 min on 32 vCPUs (AMD EPYC).", "Together these used 54 vCPU-hours.", "Its runs, timed or not, include those on its pure end members."]}}